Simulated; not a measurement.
{"formula": "Nb2AlC", "space_group": "P6_3/mmc", "property": "sound speeds, the Debye temperature, and rough estimates of the thermal conductivity", "method": {"name": "Christoffel's equation for sound, starting from the crystal as relaxed in vdW-DF2", "program": "VASP 6.6.1", "run_in": "vdW-DF2", "by_quantity": ["Debye temperature, longitudinal speed of sound, transverse speed of sound: vdW-DF2, from the elastic constants"], "in_general": "The elastic constants, from strained cells in the ground state's own method, give the speeds and the Debye temperature. Cahill's model gives the conductivity of a glass, and Slack's formula a rough one for the crystal, with no scattering calculated and the anharmonicity guessed from Poisson's ratio. In our test on 51 measured crystals, with r²SCAN's elastic constants, Slack's was typically off by a factor of 2.6, either way. The ground state's own program gives the stresses. Our own scripts fit the elastic constants to them, and apply the published formulas."}, "values": {"longitudinal_sound_speed_of_a_polycrystal_in_km/s": 6.88, "shear_sound_speed_of_a_polycrystal_in_km/s": 4.05, "Debye_mean_of_the_sound_speeds_in_km/s": 4.47, "highest_sound_speed_in_any_direction_in_km/s": 7.14, "lowest_sound_speed_in_any_direction_in_km/s": 3.59, "acoustic_impedance_of_a_polycrystal_in_MRayl": 41.8, "Debye_temperature_from_the_elastic_constants_in_K": 536, "least_lattice_thermal_conductivity_at_300_K_by_Cahill's_model_in_W/(m_K)": 1.12, "lattice_thermal_conductivity_at_300_K_by_Slack's_formula_in_W/(m_K)": null}, "structure": {"cell": {"a": 3.176, "c": 14.069}, "sites": [["Nb", "4f", "1/3", "2/3", 0.5903], ["Al", "2c", "1/3", "2/3", 0.25], ["C", "2a", 0, 0, 0]], "relaxed_in": "vdW-DF2", "starting_structure": "a calculated one from the Materials Project"}, "notes_on_the_results": {"notes": ["Sound, from the elastic constants by VASP's vdW-DF2: in a polycrystal 6.88 km/s lengthwise and 4.05 in shear, from a bulk modulus of 155 GPa, a shear modulus of 99.5 GPa and a density of 6.08 g/cm³. Its acoustic impedance is 41.8 MRayl.", "The three waves' speeds in km/s are 6.66, 4.50 and 3.93 along a; 6.55, 4.50 and 4.50 along c. Over all directions they range from 3.59 to 7.14.", "Debye temperature: 536 K, from a mean speed of 4.47 km/s, which is over the single crystal's directions and weights the slowest waves most.", "Cahill's model gives 1.12 W/(m K) at 300 K for the conductivity that its lattice would have as a glass, which is roughly the least that it could have.", "In vdW-DF2 it is a metal, whose electrons carry and scatter heat, so Slack's estimate is left out."]}, "run_times": {"this_calculation": ["The learned potential PET-OMat, finite-difference Hessian to precondition DFT's relaxation, 4 runs (8 atoms): 9 s each on 4 vCPUs (AMD EPYC), summing to 36 s.", "VASP, vdW-DF2 relaxation in a fixed cell for the elastic constants, 4 runs (8 atoms, 2,205 k-points, 3 steps): 4.6 to 21 min each on 16 vCPUs, summing to 49 min.", "Together these used 13 vCPU-hours."]}}